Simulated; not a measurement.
{"formula": "Sr4Sn4O11", "space_group": "P1", "property": "band gap under pressure", "method": {"name": "r²SCAN, from cells of slightly less and more volume with the shape and atoms relaxed, at 0 K", "program": "dft", "known_error": "In our tests of r²SCAN on nine mostly stiff crystals without moments, the gap's dE/d ln V was on average 1.0 eV from the measured one and its dE/dP 7 meV per GPa, though a soft crystal's error per GPa can be many times that."}, "notes": ["The slopes leave out spin–orbit coupling, which can change them.", "The remaining notes are on the crystal's structure and ground state.", "The gap of an oxide of Zn, Cd, In or tetravalent Sn in r²SCAN is often half the real one."], "caution": "Some of these results are doubtful; see the notes after them.", "values": {"gap_slope_with_pressure_meV_per_GPa": null, "gap_slope_with_log_volume_eV": null, "least_direct_gap_slope_with_log_volume_eV": null, "hydrostatic_bulk_modulus_GPa": 95.2}, "structure": {"cell": {"a": 5.747, "b": 5.7, "c": 8.214, "alpha": 89.32, "beta": 90.28, "gamma": 88.17}, "sites": [["Sr", "1a", 0, 0, 0], ["Sr", "1a", 0.005, 0.0402, 0.4917], ["Sr", "1a", 0.5056, 0.5621, 0.4919], ["Sr", "1a", 0.5125, 0.5194, 0.0011], ["Sn", "1a", 0.0113, 0.5227, 0.246], ["Sn", "1a", -0.0056, 0.5351, 0.747], ["Sn", "1a", 0.491, 0.0545, 0.7406], ["Sn", "1a", 0.5094, 0.0286, 0.2449], ["O", "1a", 0.0768, 0.531, -0.0051], ["O", "1a", 0.2262, 0.8054, 0.2761], ["O", "1a", 0.2371, 0.7741, 0.7084], ["O", "1a", 0.2952, 0.3114, 0.2906], ["O", "1a", 0.4427, 0.0465, 0.0028], ["O", "1a", 0.5812, -0.0035, 0.4863], ["O", "1a", 0.7291, 0.7407, 0.2074], ["O", "1a", 0.7179, 0.758, 0.7822], ["O", "1a", 0.8205, 0.2385, 0.7722], ["O", "1a", 0.7966, 0.2431, 0.2139], ["O", "1a", 0.9478, 0.5096, 0.4964]], "relaxed_in": "r²SCAN", "starting_structure": "a calculated one from the Open Quantum Materials Database"}, "ground_state": {"method": "r²SCAN", "program": "dft", "energy_above_hull_meV_per_atom": 76, "band_gap_eV": 1.47, "band_gap_with_spin_orbit_eV": 1.47, "magnetic_order": "none"}, "notes_on_the_results": {"notes": ["With 2% less and more volume (steps of 0.02 in ln V), and the shape and atoms relaxed, the pressure changes by +1.93 and −1.88 GPa, which is a bulk modulus of 95.2 GPa. Each 1% of volume changes a by 0.39%, b by 0.30% and c by 0.30%, and the angles too.", "The r²SCAN gap changes by −136 meV when squeezed and by +110 meV when stretched. Those make no single slope. The squeezed side alone gives a dE/d ln V of 6.78 eV and the stretched side 5.49, and neither counts as a result.", "The least direct gap changes by −268 meV when squeezed and by +229 meV when stretched. Those make no single slope. The squeezed side alone gives a dE/d ln V of 13.40 eV and the stretched side 11.46, and neither counts as a result."]}, "run_times": {"this_property": ["r²SCAN relaxation in a fixed cell, 11 runs (19 atoms, 150 k-points): from 44 s (3 steps) to 1.8 min (7 steps) on 16 vCPUs (AMD EPYC), summing to 15 min.", "r²SCAN single point with band energies, 3 runs (19 atoms, 36 k-points): from 11 s (bands at 38 k-points) to 20 s (bands at 84 k-points) on 16 vCPUs (AMD EPYC), summing to 51 s.", "Together these used 4.3 vCPU-hours."]}}